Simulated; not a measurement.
{"formula": "LiTi2O4", "space_group": "Fd-3m", "property": "the optical frequencies, with the atoms that move in each", "method": {"name": "lattice dynamics at Γ, starting from the crystal as relaxed in PBE+D3", "program": "our DFT code", "run_in": "PBE+D3", "as_run": ["Our DFT code calculated the vibrations at Γ by perturbation theory in PBE+D3, for the relaxed crystal."], "in_general": "The harmonic frequencies at the zone centre of the primitive cell are calculated in the ground state's own method and magnetic order, for a metal or an insulator. They leave out the longitudinal shift, anharmonicity and the rest of the zone, so they can't show that a crystal is stable. Against 15 or more crystals' measurements, r²SCAN's and HSE06's highest frequency was typically 2 or 3% off, more if soft. Our DFT code gives the force constants, or VASP the forces on displaced atoms, from which our own scripts take them. The scripts impose the crystal's symmetry and the acoustic sum rule, and find the modes."}, "notes": ["Our DFT code calculated the vibrations at Γ by perturbation theory in PBE+D3, for the relaxed crystal."], "structure": {"origin_choice": 2, "cell": {"a": 8.361}, "sites": [["Li", "8a", 0.125, 0.125, 0.125], ["Ti", "16d", 0.5, 0.5, 0.5], ["O", "32e", 0.2615, 0.2615, 0.2615]], "relaxed_in": "PBE+D3", "starting_structure": "a measured one from the Crystallography Open Database"}, "values": {"lowest_optical_vibration_at_Γ_in_cm⁻¹": 114, "highest_vibration_at_Γ_without_the_longitudinal_shift_in_cm⁻¹": 629}, "notes_on_the_results": {"notes": ["Optical vibrations at Γ in cm⁻¹, each with the element that has the largest share of its kinetic energy: 114 (×3, 89% Ti), 207 (×2, 100% Ti), 279 (×3, 64% Ti), 365 (×3, 89% O), 366 (×2, 100% O), 370 (×3, 83% Li), 383 (×3, 42% Li), 400 (×3, 100% O), 422 (×3, 48% O), 470 (×2, 100% O), 474 (×3, 83% O), 501 (77% Ti), 536 (×3, 100% O), 565 (×3, 59% O), 596 (77% O), 629 (100% O).", "Each element's frequency in cm⁻¹, if one of its atoms moved in every primitive cell, all in step, with the other atoms held, as a root mean square over sites and directions: Li 379, Ti 311 and O 448. The root mean square of all the frequencies at Γ, with the three acoustic ones as zero, is 403 cm⁻¹."]}, "run_times": {"this_calculation": ["Our DFT code, PBE+D3 DFPT Γ-point phonons with their ground state (14 atoms, 9×9×9 k-mesh): 2.0 min on 16 vCPUs (Intel Xeon)."]}}